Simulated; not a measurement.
{"formula": "Sr2CaTe3", "space_group": "Immm", "property": "electronic permittivity and Born charges", "method": {"name": "HSE06 perturbation theory, with the ions held, on the structure from r²SCAN+rVV10", "program": "dft", "known_error": "In our tests of HSE06 on 19 crystals without moments, the electronic permittivity was typically 2% from the measured one, and at worst 35% too low."}, "notes": ["The indices and the reflectance, at normal incidence, hold well below the gap and above the vibrations, and the polarisability is by Clausius and Mossotti's relation. A single permittivity is a mean over directions, and the single index and the reflectance follow from the mean electronic permittivity. The principal indices are listed lowest first, and the birefringence is their spread.", "Tensors have x along a and y in the plane of a and b, and a Born tensor is that of the atom at its site's listed position, with a row for each direction of the field. An element's sites are numbered in the structure's order.", "The structure's stability wasn't tested in HSE06.", "The values leave out spin–orbit coupling.", "The remaining notes are on the crystal's structure and ground state.", "The gap in r²SCAN+rVV10 is typically 20 to 30% too narrow, by our tests.", "With spin–orbit coupling a gap in r²SCAN+rVV10 is usually too narrow, so it needn't be nearer the real one than the gap without."], "caution": "Some of these results are doubtful; see the notes after them.", "values": {"electronic_permittivity": 5.44, "refractive_index": 2.33, "principal_refractive_indices": [2.332, 2.333, 2.334], "birefringence": 0.002, "reflectance_below_the_gap": 0.16, "electronic_polarisability_Å3_per_formula_unit": 30.2, "electronic_permittivity_tensor": [[5.44, 0, 0], [0, 5.44, 0], [0, 0, 5.45]], "born_charges_e": [{"site": "Sr", "mean": 2.36, "tensor": [[2.32, 0, 0], [0, 2.34, 0], [0, 0, 2.4]]}, {"site": "Ca", "mean": 2.37, "tensor": [[2.44, 0, 0], [0, 2.39, 0], [0, 0, 2.28]]}, {"site": "Te1", "mean": -2.37, "tensor": [[-2.31, 0, 0], [0, -2.44, 0], [0, 0, -2.35]]}, {"site": "Te2", "mean": -2.36, "tensor": [[-2.39, 0, 0], [0, -2.31, 0], [0, 0, -2.37]]}]}, "structure": {"cell": {"a": 4.634, "b": 6.577, "c": 13.918}, "sites": [["Sr", "4i", 0, 0, 0.3321], ["Ca", "2a", 0, 0, 0], ["Te", "2d", 0.5, 0, 0.5], ["Te", "4j", 0.5, 0, 0.1596]], "relaxed_in": "r²SCAN+rVV10", "starting_structure": "a calculated one from the Alexandria database"}, "ground_state": {"method": "r²SCAN+rVV10", "program": "dft", "energy_above_hull_meV_per_atom": 10, "magnetic_order": "none"}, "notes_on_the_results": {"notes": ["Those differ slightly, which adds to the error of any difference between the runs, and can by itself fail a check.", "The field's k-mesh was a little too coarse. So HSE06's response is corrected by two thirds of the change that r²SCAN shows from that mesh to a converged one, since HSE06's electronic permittivity changed by about that share in our tests. Uncorrected, the mean electronic permittivity is 5.32."]}, "run_times": {"this_property": ["HSE06 single point (6 atoms, 24 k-points): 34 s on 16 vCPUs (Intel Xeon).", "HSE06 DFPT permittivity and Born charges with their ground state (6 atoms, 24 k-points): 9.0 min on 16 vCPUs (Intel Xeon).", "r²SCAN DFPT permittivity and Born charges with their ground state (6 atoms, 24 k-points): 2.0 min on 4 vCPUs (Intel Xeon).", "r²SCAN DFPT permittivity and Born charges with their ground state (6 atoms, 64 k-points, further k-points of its own for the field's response): 49 s on 4 vCPUs (AMD EPYC).", "Together these used 2.7 vCPU-hours."]}}